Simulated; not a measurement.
{"formula": "MgCdZn2Se4", "space_group": "I-42m", "property": "Bader charges", "method": {"name": "r²SCAN+rVV10, with Bader's analysis of the density", "program": "our DFT code", "known_error": "In our tests on over 100 crystals, our DFT code's and VASP's mean charges of an element differed by 0.01 e in the median, and by about 0.3 e at most, in perchlorates, where our DFT code's match a calculation with all the electrons."}, "notes": ["A Bader charge is not an oxidation state: in a salt it's usually smaller, and in an alloy it also counts how the atoms share the space.", "Our own script averages the atoms' charges, and gives any maximum of the density on a bond between two like atoms of a non-metal or metalloid to those atoms.", "The remaining notes are on the crystal's structure and ground state.", "The gap in r²SCAN+rVV10 is typically 20 to 30% too narrow, by our tests."], "structure": {"cell": {"a": 5.796, "c": 11.768}, "sites": [["Mg", "2a", 0, 0, 0], ["Cd", "2b", 0, 0, 0.5], ["Zn", "4d", 0, 0.5, 0.25], ["Se", "8i", 0.2438, 0.2438, 0.1343]], "relaxed_in": "r²SCAN+rVV10", "starting_structure": "a calculated one from the Alexandria database"}, "values": {"mean_charges_e": {"Mg": 1.64, "Cd": 0.8, "Zn": 0.84, "Se": -1.03}, "mean_basin_volumes_Å3": {"Mg": 6.7, "Cd": 21.6, "Zn": 14.8, "Se": 34.9}}, "ground_state": {"method": "r²SCAN+rVV10", "program": "our DFT code", "energy_above_hull_meV_per_atom": 22, "magnetic_order": "none"}, "run_times": {"this_property": ["Our DFT code, r²SCAN+rVV10 single point with Bader charges (8 atoms, 200 k-points): 18 s on 4 vCPUs (AMD EPYC)."]}}